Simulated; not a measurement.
{"formula": "BiAuSeS", "space_group": "R3m", "property": "effective masses", "method": {"name": "r²SCAN+rVV10 without spin–orbit coupling or phonons, as the bare bands' conductivity masses, averaged over each edge's carriers at 300 K", "program": "The DFT code and BoltzTraP2 26.3.1", "known_error": "Without spin–orbit coupling, masses in compounds of Tl, Pb, Bi, Po or At can be far off, and in our tests on two lead chalcogenides were about four times the measured ones or more."}, "notes": ["A carrier's mass is the harmonic mean over directions.", "The distance to the next band is the least at one k-point, among the states within 0.1 eV of the edge.", "Spin–orbit coupling on its heavy atoms can change the masses markedly.", "Coordinates of k are in the reciprocal axes of the conventional cell.", "The remaining notes are on the crystal's structure and ground state.", "Without spin–orbit coupling, the gap in r²SCAN+rVV10 of a compound of Pb, Bi or Po can be far wider than the real one, as it is in PbTe and Bi₂Te₃.", "With spin–orbit coupling a gap in r²SCAN+rVV10 is usually too narrow, so it needn't be nearer the real one than the gap without."], "structure": {"cell": {"a": 4.242, "c": 22.924}, "sites": [["Bi", "3a", 0, 0, 0], ["Au", "3a", 0, 0, 0.4933], ["Se", "3a", 0, 0, 0.5974], ["S", "3a", 0, 0, 0.3946]], "relaxed_in": "r²SCAN+rVV10", "starting_structure": "a calculated one from the Alexandria database"}, "values": {"electron_mass_mₑ": 0.25, "electron_masses_by_direction_mₑ": {"in the ab plane": 0.17, "along c": 1.7}, "electron_density_of_states_mass_mₑ": 0.35, "effective_density_of_conduction_states_at_300_K_per_cm3": 5.1e+18, "conduction_bottom_at": "Γ", "distance_to_the_next_conduction_band_eV": 1.25, "hole_mass_mₑ": 0.74, "hole_masses_by_direction_mₑ": {"in the ab plane": 1.1, "along c": 0.44}, "hole_density_of_states_mass_mₑ": 4.2, "effective_density_of_valence_states_at_300_K_per_cm3": 2.2e+20, "valence_top_at": "near k = (0.27, 0.27, 1.5)", "distance_to_the_next_valence_band_eV": 0.83}, "ground_state": {"method": "r²SCAN+rVV10", "program": "dft", "energy_above_hull_meV_per_atom": 126, "magnetic_order": "none"}, "run_times": {"this_property": ["r²SCAN+rVV10 single point with band energies, 4 runs (4 atoms, 242 k-points): from 12 s (bands at 58 k-points) to 32 s (bands at 261 k-points) on 4 vCPUs (AMD EPYC), summing to 93 s.", "r²SCAN+rVV10 single point with band energies, 2 runs (4 atoms, 242 k-points, bands at 320 k-points): 12 to 13 s each on 16 vCPUs (AMD EPYC).", "BoltzTraP2, band interpolation and Boltzmann transport (4 atoms, 2 bands, 724 irreducible k-points): 37 s on 4 vCPUs (AMD EPYC).", "Together these used 15 vCPU-minutes."]}}